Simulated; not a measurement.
{"formula": "Rb2PaPu2S6", "space_group": "C2/m", "property": "electric field gradients and quadrupole couplings", "method": {"name": "r²SCAN+rVV10", "program": "dft", "known_error": "In our tests on 74 crystals, none a known magnet or with a U, 83 quadrupole couplings lay typically 10% from the measured ones, but small ones can be far off, and in four salts with nearly degenerate d orbitals Fe's Mössbauer splittings were mostly 1.6 to 3 times too large."}, "notes": ["The gradients are for atoms at rest. Vzz is the tensor's principal value of largest size. A coupling is the size of eQVzz/h, for the isotope's tabulated quadrupole moment Q (Stone, IAEA, INDC(NDS)-0833, 2021). A site's number counts its element's sites in the structure's order.", "Spin–orbit coupling is left out, which can move the gradients at and beside Pa and Pu. In our tests it moved some heavy elements' by next to nothing, and Bi's in Bi₂Se₃ by over half.", "The gradients are those of the magnetic state, whose order, uneven filling of the orbitals or slight distortion can give a site a gradient or an asymmetry that the structure's symmetry forbids. Where it makes a site's atoms differ, the largest is given. An NQR line leaves out the hyperfine field of that order, which would split it.", "The remaining notes are on the crystal's structure and ground state.", "Few compounds of Pa have been made, so a missing competing phase is likelier than usual.", "A partly filled 5f shell has several states in r²SCAN, and a calculation can end in one that is up to 0.1 eV per atom above the lowest, with another gap and another ranking of the magnetic orders.", "The ground state's moments on protactinium and plutonium are the spins alone, without the orbital moments that spin–orbit coupling brings. The real moments on protactinium and plutonium, and their order, may be quite different, or they may vanish.", "r²SCAN puts the filled 5f levels of protactinium and plutonium too high and the empty ones too low, so the real gap may be much wider than r²SCAN's.", "r²SCAN+rVV10 can choose the wrong magnetic order, or give one to a crystal that really has none."], "caution": "Some of these results are doubtful; see the notes after them.", "values": {"sites": {"Rb": {"Vzz_1e21_V_per_m2": -4.84, "asymmetry": 0.1, "Vzz_axis": "at 45° to its shortest bond (to S)", "isotope": "87Rb", "quadrupole_coupling_size_MHz": 15.6, "highest_NQR_line_MHz": 7.83}, "Pa": {"Vzz_1e21_V_per_m2": null}, "Pu": {"Vzz_1e21_V_per_m2": null}, "S1": {"Vzz_1e21_V_per_m2": -1.32, "asymmetry": 0.33, "isotope": "33S", "quadrupole_coupling_size_MHz": 2.21, "highest_NQR_line_MHz": 1.13}, "S2": {"Vzz_1e21_V_per_m2": 0.73, "asymmetry": 0.92, "isotope": "33S", "quadrupole_coupling_size_MHz": 1.22, "highest_NQR_line_MHz": 0.694}}}, "structure": {"cell": {"a": 7.15, "b": 12.27, "c": 8.065, "beta": 107.34}, "sites": [["Rb", "4g", 0, 0.169, 0], ["Pa", "2c", 0, 0, 0.5], ["Pu", "4h", 0, 0.3343, 0.5], ["S", "4i", 0.259, 0, 0.31], ["S", "8j", 0.2263, 0.1641, 0.6899]], "relaxed_in": "r²SCAN+rVV10", "starting_structure": "a calculated one from the Alexandria database"}, "ground_state": {"method": "r²SCAN+rVV10", "program": "dft", "energy_above_hull_meV_per_atom": 26, "magnetic_order": "antiferromagnetic"}, "notes_on_the_results": {"notes": ["In 10²¹ V/m², Vzz comes out as +16.2 (asymmetry 0.28) at Pa and +19.7 (asymmetry 0.13) at Pu. That isn't given as a value, since the f shell may be partly filled, and this calculation can't be relied on for which of its orbitals are filled.", "Where the asymmetry is near 1, Vzz's sign and axis say little."]}, "run_times": {"this_property": ["r²SCAN+rVV10 single point with electric field gradients (22 atoms, 72 k-points, spin-polarised): 4.1 min on 16 vCPUs (Intel Xeon)."]}}